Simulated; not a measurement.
{"formula": "SrCa14Mg", "space_group": "P4/mmm", "property": "orbital make-up of the electronic states", "method": {"name": "r²SCAN, with Löwdin's projections of the states", "program": "our DFT code", "known_error": "In our tests on 61 crystals, our DFT code and VASP agreed within 0.05 eV on a centre and 1 point on a share nine times in ten, but another choice of orbitals often changes a share by 10 to 60% of itself, and typically moves a centre by 0.1 eV, or by 0.3 for an early metal's d and 0.7 for a metal's p."}, "notes": ["Our DFT code projects the states on free atoms' orbitals, made orthogonal by Löwdin's method, and our own script averages over energy, so counts and shares are approximate.", "Densities of states are of both spins, and are converged to about 5%, except beside narrow peaks and in dips. Those at the Fermi level are averaged over about 0.1 eV, so beside a steep edge they take in its tail.", "The rest of the states lies in shells that aren't named, such as most elements' outer s, or in no orbital, as between the atoms. Most metals' empty p shells aren't projected on, so their neighbours' counts and shares take in part of that weight.", "The empty d shells of Sr and Ca are projected on for the shares, and not for the counts.", "The d shells of Sr and Ca are wide enough to take in part of the neighbours' states, so their weight at the Fermi level can be too high."], "values": {"states_at_the_fermi_level_per_eV_per_atom": 1.11, "mean_states_per_eV_per_atom_in_ranges_from_the_fermi_level": {"−1.5 to 0 eV": 0.77, "−0.3 to 0 eV": 1.11, "0 to 0.3 eV": 1.05, "0 to 1.5 eV": 1.57}, "shares_at_the_fermi_level_percent": {"Ca 3d": 64, "Sr 4d": 7, "the rest": 29}, "states_at_the_fermi_level_per_eV_per_atom_of_its_element": {"Sr 4d": 1.24, "Ca 3d": 0.81}}, "structure": {"cell": {"a": 7.897, "c": 10.873}, "sites": [["Sr", "1a", 0, 0, 0], ["Ca", "1b", 0, 0, 0.5], ["Ca", "1d", 0.5, 0.5, 0.5], ["Ca", "2e", 0, 0.5, 0.5], ["Ca", "2f", 0, 0.5, 0], ["Ca", "8r", 0.2576, 0.2576, 0.2456], ["Mg", "1c", 0.5, 0.5, 0]], "relaxed_in": "r²SCAN", "starting_structure": "a calculated one from the Alexandria database"}, "ground_state": {"method": "r²SCAN", "program": "our DFT code", "energy_above_hull_meV_per_atom": 32, "magnetic_order": "none"}, "notes_on_the_results": {"notes": ["This analysis names no shell of its elements.", "Within 1.5 eV of the Fermi level the density of states, per eV and atom and averaged over about 0.1 eV, is highest (2.27) at +0.90 eV. Within 1.5 eV of the Fermi level it is lowest (0.53) at the lower end of that range."]}, "run_times": {"this_property": ["Our DFT code, r²SCAN single point with density of states (16 atoms, 100 k-points, 486-point k-mesh for the density of states): 45 s on 16 vCPUs (AMD EPYC)."]}}